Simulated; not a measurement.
{"formula": "HgZnF6", "space_group": "P-1", "property": "optical response and colour of a metal", "method": {"name": "r²SCAN", "program": "dft", "known_error": "In our tests on 21 metals, its reflectance near 633 nm missed the measured one by 4 percentage points in the median, but by 19 to 28 in copper, TiN and AuAl₂, and in an earlier test by 38 in VN."}, "notes": ["The spectrum is that of independent particles, without local fields or spin–orbit coupling. The free electrons' damping isn't calculated, but taken as 0.1 eV. The transitions between bands are smeared by 0.1 eV, and their lifetimes, which would smooth peaks and dips, are left out.", "A reflectance is a flat surface's at normal incidence, and the colour is that of its mirror reflection in daylight. They and ε are means over polarisations. The film is free-standing and has that mean ε, and the sunlight is AM1.5G. The sphere is far smaller than the wavelength, and a value for a range is a mean over photon energy. The dip is the lowest clear local minimum from 390 to 750 nm, and its place is only rough."], "caution": "The crystal's structure or ground state is in some doubt; see the notes after the results.", "structure": {"cell": {"a": 5.125, "b": 5.195, "c": 5.52, "alpha": 66.36, "beta": 63.72, "gamma": 63.49}, "sites": [["Hg", "1a", 0, 0, 0], ["Zn", "1h", 0.5, 0.5, 0.5], ["F", "2i", 0.117, 0.77, 0.7324], ["F", "2i", 0.2809, 0.5799, 0.2778], ["F", "2i", 0.3619, 0.1403, 0.765]], "relaxed_in": "r²SCAN", "starting_structure": "a calculated one from the Alexandria database"}, "values": {"unscreened_plasma_energy_of_free_electrons_eV": null, "polarisation_of_plasmon_and_onset": "none, as they are those of the mean ε", "lowest_plasmon_eV": null, "interband_onset_eV": null, "reflectance_percent": {"450 nm": 12, "550 nm": 27, "633 nm": 24, "650 nm": 21}, "permittivity_at_633_nm": {"ε1": 3.0, "ε2": 5.8}, "dip_in_reflectance": {"wavelength_nm": 440, "reflectance_percent": 12}, "interband_ε2": {"0.5 eV": 16, "0.75 eV": 15, "1 eV": 12, "1.25 eV": 4.5, "1.5 eV": 2.5, "2 eV": 6.1, "3 eV": 2.6, "5 eV": 1.1}, "colour_CIELAB": {"L*": 57, "a*": -4, "b*": 23, "C*": 24}, "sunlight_absorbed_by_an_opaque_piece_percent": 72, "daylight_through_a_10_nm_film_percent": 67, "width_of_hyperbolic_range_eV": 0.0, "absorption_of_a_small_sphere_in_water_um2_per_um3": {"400 to 700 nm": 22, "700 to 1350 nm": 16}, "mean_interband_ε2_from_800_to_2500_nm": 9.7}, "ground_state": {"method": "r²SCAN", "program": "dft", "energy_above_hull_meV_per_atom": 73, "magnetic_order": "none"}, "notes_on_the_results": {"notes": ["In this method it is a semimetal, whose few free carriers depend on how the Fermi level is smeared. Their plasma energy comes out about 0.8 eV (1.0 at 16° from b, 0.8 at 35° from c and 0.7 at 27° from a), which is too rough to count as a value, and the plasmon gets none either.", "Up to 8 eV, the mean ε₂ of the transitions between bands has 5 peaks, of which the lowest in energy and the most prominent are 17 at 0.4 eV, 5.9 at 2.0 eV, 3.1 at 3.2 eV and 1.1 at 5.6 eV. It is already over 1 at 0.3 eV, the lowest energy that is looked at, so no onset is given. But it falls under 1 higher up. Counting only energies below 5 eV, it stays there longest from 3.85 eV, and that stretch ends at 4.93 eV.", "At 633 nm, by axis, ε is 1.5 + 3.4i at 49° from b, 3.1 + 6.3i at 58° from c and 4.4 + 7.9i at 28° from a. Depending on the polarisation, the reflectance runs from 9 to 35%, a contrast of 26 points.", "Between 0.5 and 5 eV, a small sphere of it in water absorbs with its most prominent peak at 3.56 eV, where its cross-section for each volume is 51 μm² per μm³ and ε is −1.3 + 2.4i for the polarisation that absorbs most. The sphere's plasmon needs ε₁ near −3.5 and a small ε₂.", "From 3.24 eV to 4.16 eV, ε₁ is negative for one polarisation and positive for another, and that is the widest of several such stretches. But to count as hyperbolic it has to be larger in size than ε₂ in both, and no such range is 0.05 eV wide. Within that stretch it comes nearest at 4.00 eV, where ε is −0.57 + 0.97i at 38° from c and 1.8 + 0.08i at 50° from a.", "The remaining notes are on the crystal's structure and ground state.", "The ground state's bands, in r²SCAN, touch or overlap only slightly, and that functional can close a real gap."]}, "run_times": {"this_property": ["r²SCAN single point with independent-particle optics (8 atoms, 560 k-points, 280-point k-mesh for the optics, 74 bands, k·p interpolation between the k-points): 29 s on 16 vCPUs (Intel Xeon)."]}}